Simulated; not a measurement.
{"formula": "Te4O9", "space_group": "R-3", "property": "point defect", "of": {"defect": "Te vacancy", "site": ["Te", "18f", 0.0214, 0.2847, 0.5808]}, "method": {"name": "DD-RSH-CAM supercell at one k-point, with the atoms held where r²SCAN+rVV10 left them after a search in PBEsol, and corrected for its size", "program": "VASP 6.6.1, with our DFT code for the band gap and the permittivities, and pydefect 0.10.1 for the correction", "known_error": "Seven anion vacancies' levels were 0.2 eV from measured ones on average."}, "notes": ["Charges from +4 to −4 were calculated, in a supercell of 104 atoms whose images lie 11.8 Å apart. There, at one mean-value k-point, away from Γ, VASP relaxed 31 defect structures with PBEsol, and then, with r²SCAN+rVV10, the best at each charge that the defect held. A relaxation stops, often at its first step in the second functional, once it is predicted to gain under 4 meV more in the first or 8 meV in the second, and that gain is counted. One that runs out of steps may have up to 50 meV left. The size correction (after Kumagai and Oba) uses a static permittivity of 7 to 22 by axis. Of two sites it is on the one that is lowest at a charge of 0, by 1.28 eV in PBEsol. Its other charges were started only there, and on another site its levels may differ.", "Only the nearest neighbours are listed, so longer bonds may be left out.", "The remaining notes are on the crystal's structure and ground state.", "The gap in r²SCAN+rVV10 is typically 20 to 30% too narrow, by our tests."], "caution": "Some of these results are doubtful; see the notes after them.", "structure": {"cell": {"a": 9.327, "c": 14.463}, "sites": [["Te", "6c", 0, 0, 0.1817], ["Te", "18f", 0.0214, 0.2847, 0.5808], ["O", "18f", 0.0187, 0.1736, 0.2593], ["O", "18f", 0.0303, 0.7713, 0.5461], ["O", "18f", 0.0328, 0.1795, 0.9004]], "relaxed_in": "r²SCAN+rVV10", "starting_structure": "a measured one from the Crystallography Open Database"}, "values": {"host_band_gap_eV": 4.45, "stable_charges": [3, 2, 1, 0, -2, -4], "further_charges_may_be_stable": true, "transition_levels": [{"charges": "+3/+2", "above_valence_band_eV": 0.95, "below_conduction_band_eV": 3.5}, {"charges": "+2/+1", "above_valence_band_eV": 1.03, "below_conduction_band_eV": 3.42}, {"charges": "+1/0", "above_valence_band_eV": 2.17, "below_conduction_band_eV": 2.28}, {"charges": "0/-2", "above_valence_band_eV": 2.67, "below_conduction_band_eV": 1.78}, {"charges": "-2/-4", "above_valence_band_eV": 2.84, "below_conduction_band_eV": 1.61}]}, "ground_state": {"method": "r²SCAN+rVV10", "program": "our DFT code", "energy_above_hull_meV_per_atom": 0, "magnetic_order": "none"}, "notes_on_the_results": {"notes": ["VASP then ran DD-RSH-CAM on nine of the defect's structures and on the perfect cell, with the atoms held. Those are the states that were stable in r²SCAN or might become so, and the hybrid hasn't tested any other charge. The valence-band top is the perfect cell's highest level, moved by r²SCAN's step from its k-point to the true top, and the gap of 4.4 eV is DD-RSH-CAM's by our DFT code. These values leave out spin–orbit coupling, which hardly changes the ground state's gap. DD-RSH-CAM's share of exact exchange falls from 100% at short range to 22% at long range, which is the inverse of the crystal's electronic permittivity, and is half way between at 0.4 Å.", "As the Fermi level rises through the gap, the defect's charge seems to go from +3 to +2, then +1, then 0, then −2, then −4. (+3/+2) lies 0.95 eV above the valence-band top and 3.50 eV below the conduction-band bottom. (+2/+1) lies 1.03 eV above the valence-band top and 3.42 eV below the conduction-band bottom. (+1/0) lies 2.17 eV above the valence-band top and 2.28 eV below the conduction-band bottom. (0/−2) lies 2.67 eV above the valence-band top and 1.78 eV below the conduction-band bottom. It takes more than one electron at once (negative U), and there the charge −1 lies 0.71 eV higher. (−2/−4) lies 2.84 eV above the valence-band top and 1.61 eV below the conduction-band bottom. It takes more than one electron at once (negative U), and there the charge −3 lies 0.29 eV higher.", "Counting from the valence-band top, the study from r²SCAN+rVV10's energies, in HSE06's gap of 3.6 eV, has (+3/+2) at 0.49 eV; (+2/+1) at 1.12 eV; (+1/0) at 1.20 eV; (0/−2) at 1.88 eV; (−2/−4) at 2.19 eV. That puts (+3/+2) 3.09 eV, (+2/+1) 2.45 eV, (+1/0) 2.37 eV, (0/−2) 1.69 eV and (−2/−4) 1.38 eV below HSE06's conduction-band bottom.", "At a charge of 0, one O atom nearby moves 2.0 Å, and then has 1 O at 1.47 Å, while one other O atom moves 1.3 Å. At a charge of +1, with one unpaired electron and 86% of the atoms' spin on one O, one O atom nearby moves 2.0 Å, and then has 1 O at 1.47 Å, while one other O atom moves 1.3 Å. At a charge of −2, one Te atom nearby moves 1.3 Å, to lie between two empty sites, and then has 4 O at 1.95 to 2.20 Å. At a charge of +2, one O atom nearby moves 1.8 Å, and then has 1 O at 1.33 Å, while one other O atom moves 1.1 Å. At a charge of +3, with one unpaired electron and 72% of the atoms' spin on two O, one O atom nearby moves 1.8 Å, and then has 1 O at 1.27 Å, while one other O atom moves 1.0 Å.", "At a charge of +3, DD-RSH-CAM leaves a force of 3.5 eV/Å, net of any in the perfect cell, on an atom, so that state might gain up to some tenths of an eV by relaxing.", "The study in r²SCAN has these doubts, which the hybrid hasn't tested. A separate search, for the crystal's doping limits or its neutral vacancies, which our DFT code relaxed from a learned potential's guesses, found this defect lower, with a formation energy at the valence-band top of 4.53 eV at a charge of 0 and 19.95 eV at −6, though perhaps on another site. So a stable charge or a level may be missing or wrong here.", "The charge +2 is stable by only 0.04 eV, which is within this method's error, so it may not be stable at all. In the study in r²SCAN, the last hole at a charge of +3 is bound hardly more deeply, if at all, than one that traps itself in the perfect crystal, which gains 0.37 eV with its self-interaction avoided. So it may belong or pass to the host, and that charge may not be stable. In our tests on nine oxides of Zn, Cd or main-group metals, DD-RSH-CAM's gap was always wider than the measured one, by 0.7 eV on average. So this gap may be too wide, and levels may lie nearer one edge or both than is given."]}, "run_times": {"this_property": ["Our DFT code, r²SCAN DFPT permittivity and Born charges with their ground state (26 atoms, 50 k-points, 72-point k-mesh for the field's response in a reduced basis): 4.8 min on 16 vCPUs (AMD EPYC).", "Our DFT code, RPA@r²SCAN dielectric matrix at one q-point with its ground state (26 atoms, 4 k-points, 1,515 empty bands, 150 eV screening cutoff): 52 s on 16 vCPUs (AMD EPYC).", "Our DFT code, DD-RSH-CAM single point (26 atoms, 32 k-points): 78 s on 16 vCPUs (AMD EPYC).", "Our DFT code, DD-RSH-CAM's screened stand-in single point with band energies (26 atoms, 32 k-points, bands at 1 k-point): 82 s on 16 vCPUs (AMD EPYC).", "Our DFT code, r²SCAN single point (26 atoms, 32 k-points): 16 s on 4 vCPUs (Intel Xeon).", "Our DFT code, r²SCAN single point (26 atoms, 5×5×5 k-mesh): 8 s on 16 vCPUs (Intel Xeon).", "Our DFT code, r²SCAN single point with band energies, 3 runs (26 atoms, 32 k-points): from 12 s (bands at 15 k-points) to 16 s (bands at 48 k-points) on 16 vCPUs (AMD EPYC), summing to 43 s.", "Our DFT code, r²SCAN single point with band energies (26 atoms, 50 k-points, bands at 4 k-points): 10 s on 4 vCPUs (AMD EPYC).", "Our DFT code, HSE06 single point with band energies (26 atoms, 32 k-points, bands at 1 k-point): 55 s on 16 vCPUs (AMD EPYC).", "Our DFT code, r²SCAN DFPT Γ-point phonons, permittivity and Born charges with their ground state (26 atoms, 50 k-points, 72-point k-mesh for the field's response in a reduced basis): 12 min on 16 vCPUs (AMD EPYC).", "pydefect, finite-size charge corrections, 43 runs: 2 to 4 s each on 4 vCPUs, summing to 95 s.", "Its runs, timed or not, include those on the perfect crystal, and the semilocal search for the defect's structures."]}}